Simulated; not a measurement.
{"property": "core-level binding energies and their shifts (XPS)", "surface": "hydroxylated α-Al₂O₃(0001), with 15.3 bridging OH per nm²", "species": "Ir(acac)3 (tris(acetylacetonato)iridium), adsorbed whole. No atom of it is within bonding distance of the surface, and it has no ordinary hydrogen bond.", "structure_from": "r²SCAN+rVV10 in our DFT code relaxed it, after a search with a learned potential. It's a structure in which the adsorbate stays whole, but not the lowest.", "series": ["Core levels after adsorption of compounds of Ir on hydroxylated α-Al₂O₃(0001), with 15.3 bridging OH per nm², changing the ligands", "Core levels after adsorption of the compounds M(acac)3 on hydroxylated α-Al₂O₃(0001), with 15.3 bridging OH per nm², changing the central atom M"], "slab": "The slab was cut from the bulk crystal, with 4 Al–O₃–Al layers, of which the lowest is held. Each outer Al was replaced by three H. Its back is bare and relaxed. Here its cell has 49 Al, 90 O, 42 H, Ir and 15 C in all, on 1.37 nm², which makes 0.73 of the added species per nm².", "definition": "A binding energy is the energy that takes one electron out of that atom's core shell, with the other electrons relaxed and the nuclei held, as in the main line of an X-ray photoelectron spectrum (XPS). It counts from the clean face's vacuum level, with the substrate's own lines held where they are on the clean face, as spectra are aligned in practice. A measured spectrum counts from the sample's Fermi level, and so lies several eV lower, so it's the distances between the lines here, the substrate's included, that compare with one. A shift is this line less the other, so that a positive one is a higher binding energy. Its initial-state part is the change in the depth of the shell's Kohn–Sham level without a hole, and its final-state part is the rest, which is negative where the hole is better screened. Satellites, multiplets and vibrations are left out.", "method": "Plane-wave PAW DFT in VASP 6.6.1, in r²SCAN, HSE06 and PBEsol, all on that one structure, with a cutoff of 450 eV, real-space projectors, Gaussian smearing of 0.05 eV, the Γ point, and the Coulomb kernel cut off across the vacuum. The PAW files are Al_GW, O, H, Ir and C. Each energy is the difference of two self-consistent total energies, with and without the hole (ΔSCF). The hole is spherical and has no spin, and the rest of the core is frozen. The runs have no spin. The electron leaves the slab. Our own classical correction turns the thin slab, with a hole in every cell, into a thick solid with one hole. It treats the hole as a charge in a layered dielectric (after Komsa and Pasquarello, Phys. Rev. Lett. 110, 095505, 2013), whose permittivity is the slab's own answer to a field in r²SCAN. With a hole the bands' fillings are held, with few or no empty bands, so VASP's warnings of too few bands and of their order are expected. The energy is minimised until a step gains under 3 meV, or for at most 16 steps (twice, if those still gain over 30), in PBEsol from the ground state's orbitals, and then in each other functional from the last one's. That aims at the state which grows out of the ground state, though where the hole pulls an empty level down, electrons can drift into it. Charges are Bader's, from critic2, and count the hole's own. They're only a rough guide to a shift, since a hole makes its atom's basin swell, and the border between two atoms of one element moves easily. So a species' gain of Bader electrons overstates what the hole draws from the slab, most of all where its atom is bonded to the surface. A bond here is a distance within about 0.4 Å of the sum of two covalent radii.", "scale": "The calculation gives only differences, so each functional is made to match one measured line of each element, which no shift depends on: Ir 4f7/2 at 60.8 eV from the Fermi level in iridium (as given by the X-Ray Data Booklet), with HSE06 made to match r²SCAN on Ir(acac)3 gas instead; O 1s at 539.9 eV in H2O gas (as given by Ozaki et al., 2016); C 1s at 290.84 eV in CH4 gas (as given by Wang and Chong, 2025); Al 2p3/2 at 72.7 eV from the Fermi level in aluminium (as given by Preobrajenski et al., 2021), with HSE06 made to match r²SCAN on AlCl3 gas instead. ", "known_errors": "Our lab check was on OH, water and small molecules on oxides, half of them on TiO₂. r²SCAN missed 14 measured shifts between two lines of one element in one sample by 0.30 eV on average, or 11% of their mean size (HSE06 by 0.31 eV and PBEsol by 0.29 eV), and by 1.1 at most, and had the right sign in 14 of the 14 of 0.2 eV or more. It missed 4 distances between lines of unlike elements by 0.34 eV on average, or 0.16% (HSE06 by 0.26 eV and PBEsol by 0.53 eV), and by 0.5 at most. That met our own marks. It had no case like this one, with such a species on this sort of substrate, so these values' errors may be larger. A transition metal's own line in a compound is less sure: r²SCAN missed 6 measured shifts of Ti, Cr, Fe and Co between gases by 0.45 eV on average, or 18% (HSE06 by 0.30 eV). The scale of Ir and Al is set in a metallic crystal, and carries over to other materials less well. On such scales r²SCAN's binding energies of gases were off from measurements by -0.1 to +0.1 eV for Sn, -1.2 to -0.3 eV for Ti, -1.1 to -0.3 eV for Cr, +0.3 to +0.4 eV for Fe and +0.2 to +0.9 eV for Co (at most 0.3%), and no other element was tested. A distance between such a line and another element's has that error too, and shifts between like compounds should be surer. On the molecules by which we chose the PAW files, r²SCAN's shifts differed on average from those of all-electron PySCF, whose whole core relaxes, by 0.03 eV for O (2%; 8 molecules; 0.05 eV in the final-state part alone), 0.05 eV for C (1%; 10 molecules; 0.03 eV in the final-state part alone) and 0.15 eV for Al (6%; 6 molecules; 0.09 eV in the final-state part alone). No all-electron calculation has tested the frozen core of Ir. In tests on a few insulators and semiconductors, a line moved by 0.03 eV on average and 0.16 at most with the holes twice as far apart, at the same coverage (21 holes, in PBEsol); by 0.03 eV on average and 0.10 at most with a thicker slab (9 holes, in PBEsol); by 0.01 eV on average and 0.08 at most with a finer k-mesh (15 holes, in PBEsol); by 0.03 eV on average and 0.13 at most with a cutoff of 600 eV and exact projectors (9 holes, in r²SCAN). Between our thin slabs of one compound, the distance of the substrate's own lines from each other varies by up to about 0.4 eV (0.7 in SrTiO₃). No shift of a surface species from a free molecule was checked against measurements, and such a one also has the error of the face's vacuum level. The lines are for this coverage, and include the field of the species in the other cells. In three PBEsol tests outside metals, a quarter of the coverage moved a line by 0.14 to 0.37 eV, or 14 to 27% of the species' change to the vacuum level. A line also depends on its structure: bonds 0.02 Å shorter moved one molecule's Hf 4f by 0.22 eV.", "substrate": {"about": "Its own lines are of a hole on one atom near the clean slab's middle, which is only 4 Å under its outermost atoms, moved by their initial-state shifts to the mean of that element's atoms there.", "binding_energy_eV": {"Al 2p3/2": {"r²SCAN": 77.52, "HSE06": 77.42, "PBEsol": 77.28}, "O 1s": {"r²SCAN": 534.24, "HSE06": 534.16, "PBEsol": 534.34}}, "standard_deviation_of_those_atoms'_levels_in_r²SCAN_eV": {"Al": 0.13, "O": 0.04}, "electronic_permittivity_in_the_slab's_middle_in_r²SCAN": 3.1, "change_of_the_vacuum_level_from_the_clean_face's_in_r²SCAN_eV": 0.01}, "lines": [{"line": "Ir 4f7/2", "atom": "Ir1", "which_is": "Ir in Ir(acac)3 (which has no bond to the surface), bonded to 6 O", "atoms_like_it_with_itself": 1, "bond_lengths_ang": {"O": [2.0, 2.0, 2.0, 2.01, 2.01, 2.01]}, "height_over_the_clean_face's_outermost_heavy_atom_ang": 4.9, "binding_energy_eV": {"r²SCAN": 66.81, "HSE06": 66.83, "PBEsol": 66.61}, "shifts": [{"from": "free Ir(acac)3's Ir bonded to 6 O", "eV": {"r²SCAN": -0.46, "HSE06": -0.44, "PBEsol": -0.51}, "initial-state_part_in_r²SCAN_eV": 0.08, "final-state_part_in_r²SCAN_eV": -0.54}], "in_r²SCAN": {"bader_charge_without_and_with_the_hole_e": [1.57, 1.53], "species'_gain_of_bader_electrons_with_the_hole": 0.05, "correction_for_the_hole's_images_already_included_eV": 2.84}}, {"line": "O 1s", "atom": "O2", "which_is": "O in Ir(acac)3 (which has no bond to the surface), bonded to C and Ir", "atoms_like_it_with_itself": 6, "bond_lengths_ang": {"C": [1.28], "Ir": [2.0]}, "height_over_the_clean_face's_outermost_heavy_atom_ang": 6.1, "binding_energy_eV": {"r²SCAN": 536.51, "HSE06": 536.49, "PBEsol": 536.62}, "shifts": [{"from": "the substrate's own line", "eV": {"r²SCAN": 2.27, "HSE06": 2.33, "PBEsol": 2.28}, "initial-state_part_in_r²SCAN_eV": 2.49, "final-state_part_in_r²SCAN_eV": -0.22}, {"from": "free Ir(acac)3's O bonded to C and Ir", "eV": {"r²SCAN": -0.44, "HSE06": -0.43, "PBEsol": -0.49}, "initial-state_part_in_r²SCAN_eV": 0.1, "final-state_part_in_r²SCAN_eV": -0.54}], "in_r²SCAN": {"bader_charge_without_and_with_the_hole_e": [-1.11, -0.69], "species'_gain_of_bader_electrons_with_the_hole": 0.05, "correction_for_the_hole's_images_already_included_eV": 2.87}}, {"line": "C 1s", "atom": "C3", "which_is": "C in Ir(acac)3 (which has no bond to the surface), bonded to O and 2 C", "atoms_like_it_with_itself": 6, "bond_lengths_ang": {"O": [1.28], "C": [1.4, 1.5]}, "height_over_the_clean_face's_outermost_heavy_atom_ang": 5.9, "binding_energy_eV": {"r²SCAN": 291.06, "HSE06": 291.37, "PBEsol": 290.96}, "shifts": [{"from": "free Ir(acac)3's C bonded to O and 2 C", "eV": {"r²SCAN": -0.46, "HSE06": -0.46, "PBEsol": -0.51}, "initial-state_part_in_r²SCAN_eV": 0.07, "final-state_part_in_r²SCAN_eV": -0.53}], "in_r²SCAN": {"bader_charge_without_and_with_the_hole_e": [0.69, -0.41], "species'_gain_of_bader_electrons_with_the_hole": 0.05, "range_of_the_like_atoms'_initial-state_shifts_from_this_one_eV": [-0.02, 0.03], "correction_for_the_hole's_images_already_included_eV": 2.86}}, {"line": "C 1s", "atom": "C4", "which_is": "C in Ir(acac)3 (which has no bond to the surface), bonded to 3 H and C", "atoms_like_it_with_itself": 6, "bond_lengths_ang": {"H": [1.09, 1.09, 1.1], "C": [1.5]}, "height_over_the_clean_face's_outermost_heavy_atom_ang": 3.0, "binding_energy_eV": {"r²SCAN": 289.51, "HSE06": 289.58, "PBEsol": 289.46}, "shifts": [{"from": "free Ir(acac)3's C bonded to 3 H and C", "eV": {"r²SCAN": -0.84, "HSE06": -0.84, "PBEsol": -0.89}, "initial-state_part_in_r²SCAN_eV": 0.0, "final-state_part_in_r²SCAN_eV": -0.84}], "in_r²SCAN": {"bader_charge_without_and_with_the_hole_e": [-0.06, -1.16], "species'_gain_of_bader_electrons_with_the_hole": 0.06, "range_of_the_like_atoms'_initial-state_shifts_from_this_one_eV": [-0.17, 0.1], "correction_for_the_hole's_images_already_included_eV": 2.75}}, {"line": "C 1s", "atom": "C5", "which_is": "C in Ir(acac)3 (which has no bond to the surface), bonded to H and 2 C", "atoms_like_it_with_itself": 3, "bond_lengths_ang": {"H": [1.08], "C": [1.4, 1.4]}, "height_over_the_clean_face's_outermost_heavy_atom_ang": 4.9, "binding_energy_eV": {"r²SCAN": 288.73, "HSE06": 288.78, "PBEsol": 288.76}, "shifts": [{"from": "free Ir(acac)3's C bonded to H and 2 C", "eV": {"r²SCAN": -0.49, "HSE06": -0.49, "PBEsol": -0.53}, "initial-state_part_in_r²SCAN_eV": 0.07, "final-state_part_in_r²SCAN_eV": -0.56}], "in_r²SCAN": {"bader_charge_without_and_with_the_hole_e": [-0.01, -1.27], "species'_gain_of_bader_electrons_with_the_hole": 0.05, "correction_for_the_hole's_images_already_included_eV": 2.84}}], "agreement_of_the_functionals": {"shifts_whose_sign_they_agree_on": 6, "shifts_whose_sign_they_disagree_on": 0, "their_mean_span": "0.06 eV, or 7% of the shifts' mean size"}, "clean_face's_top_atoms'_binding_energies_in_r²SCAN_eV": ["O bonded to H and 2 Al, 0.0 Å deep: 535.89", "O bonded to 4 Al, 2.2 Å deep: 534.48"], "structure": {"about": "In Å, with z along the outward normal. The atoms with lines are numbered, and the rest of the species and the slab's nearest atoms follow.", "cell_ang": [[12.576, 0.0, 0.0], [-6.288, 10.891, 0.0], [0.0, 0.0, 25.0]], "atoms": ["Ir1 0.00 0.00 0.00", "O2 1.40 0.72 1.24", "C3 -2.61 0.58 1.07", "C4 0.32 3.82 -1.83", "C5 1.80 -2.66 0.02", "C 2.92 2.24 2.12", "C 1.88 1.89 1.11", "C 1.51 2.83 0.14", "C 0.57 2.68 -0.89", "O -0.12 1.64 -1.15", "H 3.32 3.25 1.97", "H 2.50 2.17 3.12", "H 3.74 1.52 2.07", "H 2.01 3.79 0.19", "H 0.85 4.73 -1.53", "H -0.75 4.03 -1.88", "H 0.66 3.51 -2.82", "C -3.39 -1.71 -1.91", "C -2.57 -0.88 -0.97", "O -1.32 -0.89 -1.23", "C -3.20 -0.19 0.07", "C -3.48 1.26 2.10", "O -1.36 0.79 1.24", "H -4.45 -1.71 -1.65", "H -3.25 -1.34 -2.93", "H -3.02 -2.74 -1.88", "H -4.28 -0.28 0.11", "H -3.22 0.88 3.09", "H -4.54 1.09 1.91", "H -3.27 2.33 2.10", "C 0.63 -3.72 1.96", "C 0.79 -2.59 0.99", "O -0.03 -1.63 1.16", "C 2.09 -1.73 -0.99", "C 3.21 -1.99 -1.94", "O 1.46 -0.64 -1.22", "H 0.77 -3.34 2.98", "H 1.33 -4.53 1.78", "H -0.39 -4.10 1.90", "H 2.43 -3.54 0.04", "H 2.78 -2.15 -2.93", "H 3.85 -1.11 -2.01", "H 3.81 -2.86 -1.64", "H -0.49 4.48 -4.04", "H 2.48 -1.31 -4.88", "H 3.87 -3.72 -4.02", "O 1.75 -1.96 -4.88", "O -2.75 -0.41 -4.87", "O 0.85 2.71 -4.88", "H -3.06 -3.37 -4.08", "H 1.61 3.32 -4.88", "H -5.18 -0.52 -4.02", "H 5.02 -1.80 -4.07", "O -3.47 -3.07 -4.89", "H -1.49 2.40 -4.01", "O 4.62 -1.51 -4.89", "H -1.98 0.20 -4.85", "H 2.05 5.64 -4.02", "O -0.80 4.73 -4.91", "O 3.69 -3.96 -4.93", "H -0.67 -2.12 -4.00", "O -5.30 -0.84 -4.91", "H -3.96 1.33 -4.05", "H 2.93 0.92 -4.00", "H 0.41 -0.16 -4.00", "Al -2.35 -1.93 -5.78", "O 1.88 5.37 -4.93"]}, "run_times": ["the ground state of a slab in VASP, in PBEsol and then r²SCAN and then HSE06, with its answer to a field (197 atoms): 2,172 s on 16 vCPUs (Intel Xeon).", "a core hole of a slab in VASP, in PBEsol and then r²SCAN and then HSE06, 5 runs (197 atoms): 1,518 to 2,753 s each on 16 vCPUs (AMD EPYC, Intel Xeon)."]}